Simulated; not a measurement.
{"formula": "Mn2ZnAs2", "space_group": "C2/m", "property": "relaxed structure and ground state", "method": {"name": "LAK", "program": "VASP 6.6.1", "in_general": "The crystal is relaxed with density functional theory in VASP, a plane-wave PAW code, using LAK, a meta-GGA functional, with spin. DFT starts from a learned potential's guess (PET-MAD or PET-OMat) where that lies near the starting structure, and from the starting structure too where the guess goes far. A few collinear magnetic orders are tried wherever a moment survives, and the relaxation keeps the starting symmetry unless such an order lowers it. All this is at 0 K, for perfectly ordered crystals, without zero-point energy, spin–orbit coupling, a Hubbard U or long-range dispersion forces. VASP gives the energies, forces and stresses, and our own optimiser moves the atoms and the cell, with the stress corrected for the finite cutoff.", "caveats": ["This follows a structure of 1991, with all the Zn in octahedra. The real crystal may have Zn and Mn mixed."]}, "structure": {"cell": {"a": 7.477, "b": 4.485, "c": 7.525, "beta": 111.99}, "sites": [["Mn", "4i", 0.3382, 0, 0.6414], ["Zn", "2a", 0, 0, 0], ["As", "4i", 0.2881, 0, 0.2739]], "relaxed_in": "LAK", "starting_structure": "a calculated one from the Materials Project", "before_relaxation": {"space_group": "P-3m1", "cell": {"a": 3.958, "c": 6.418}, "sites": [["Mn", "2d", "1/3", "2/3", 0.3775], ["Zn", "1a", 0, 0, 0], ["As", "2d", "1/3", "2/3", 0.7563]]}}, "values": {"volume_Å3_per_atom": 23.4, "density_g_per_cm3": 4.61, "formation_energy_eV_per_atom": -0.284, "band_gap_eV": 0.89, "least_direct_gap_eV": 1.09, "magnetic_order": "antiferromagnetic", "net_spin_moment_μB_per_formula_unit": 0.0, "largest_atomic_spin_moment_μB": 4.22}, "notes_on_the_results": {"notes": ["Relaxed Mn₂ZnAs₂: space group C2/m, 5 atoms in the primitive cell, 23.40 Å³ per atom, 4.61 g/cm³", "The crystal began in space group P-3m1 with 5 atoms in the primitive cell, and lost some of that symmetry.", "Neighbours: Mn has 4 As (2 at 2.60, 1 at 2.62 and 1 at 2.65 Å), 2 Mn at 3.03 Å and 2 Zn at 3.37 Å. Zn has 2 As at 2.36 Å (180° apart) and 4 Mn at 3.37 Å. As has 1 Zn at 2.36 Å and 4 Mn (2 at 2.60, 1 at 2.62 and 1 at 2.65 Å).", "Formation energy: −0.284 eV per atom, from antiferromagnetic δ-Mn (space group Im-3m, not its usual form), hcp Zn (space group P6_3/mmc) and grey As (space group R-3m).", "Magnetism: antiferromagnetic, with no net moment. Spins are opposed in all of the Mn–Mn pairs at 3.03 Å and in none at 3.77 Å. The moments within atomic spheres, whose radii are about 0.4 of each atom's shortest bond and so grow with it, are Mn ±4.22 μB.", "This is the lowest state found from 19 collinear starts. On one structure from earlier in the search, far from the final one, rougher runs with fewer k-points give the states these energies in meV per Mn, by the share of Mn–Mn pairs that are opposed: all at 3.31 Å and all at 5.97 Å, −67; 1/3 at 3.31 Å and 1/3 at 5.97 Å, −62; all at 3.31 Å and none at 5.97 Å, −57; this order (2/3 at 3.31 Å and 1/3 at 5.97 Å), −54; parallel, 0. With each relaxed and with the full k-points, this state lies 195 meV per Mn below parallel spins. The order that is lowest in the list was relaxed too, and ended clearly higher. The list leaves out further states, from −48 up.", "This order ends lower than in the list, after a relaxation that strains the crystal by up to 24.5% and shifts atoms by up to 0.34 Å.", "Parallel spins gain 308 meV per Mn by a distortion that changes the crystal's symmetry, to which an opposed order led, and the comparison allows for that.", "Band gap (LAK): 0.89 eV, indirect. The least direct gap is 1.09 eV. That is in the zone of the magnetic cell, which is twice as large as the crystal's primitive cell and folds its bands."]}, "run_times": {"this_calculation": ["The learned potential PET-OMat, first guess at the structure, which DFT may not use (5 atoms): 8 s on 4 vCPUs (AMD EPYC).", "VASP, LAK single point, 15 runs (spin-polarised, light settings): from 73 s (5 atoms, 75 k-points) to 15 min (10 atoms, 144 k-points) on 4 vCPUs (AMD EPYC), summing to 97 min.", "VASP, LAK single point, 13 runs (10 atoms, spin-polarised): from 4.6 min (144 k-points, light settings) to 17 min (200 k-points) on 16 vCPUs, summing to 1.8 h.", "The learned potential PET-OMat, finite-difference Hessian to precondition DFT's relaxation, 12 runs: from 8 s (5 atoms) to 16 s (10 atoms) on 4 vCPUs (AMD EPYC), summing to 2.2 min.", "VASP, LAK relaxation, 12 runs (spin-polarised): from 8.2 min (5 atoms, 240 k-points, 4 steps) to 2.2 h (10 atoms, 80 k-points, 21 steps) on 16 vCPUs, summing to 8.5 h.", "VASP, LAK single point with band energies (10 atoms, 96 k-points, bands at 214 k-points, spin-polarised): 39 min on 16 vCPUs (AMD EPYC).", "Together these used 183 vCPU-hours."]}}